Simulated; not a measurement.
{"material": "amorphous Zn₀.₆Al₀.₄O₁.₂ on GaN", "family": "amorphous insulators on GaN and silicon carbide", "design": {"channel": "GaN", "host": "Zn", "guest": "Al", "share": 0.4, "nitrogen": 0}, "what": "one periodic stack of amorphous Zn₀.₆Al₀.₄O₁.₂ and GaN(0001), with two interfaces", "formula": "Al26Ga120Zn39H18N120O87", "method": "Quenched from the melt with the learned potential PET-MAD, and partly relaxed in r²SCAN with the channel's inner planes held. The barriers use this stack's line-up, HSE06 edges for the channel, and dielectric-dependent PBE0 edges for the vibrating glass. The channel is two mirrored halves, whose backs are capped with hydrogen and face each other across a gap.", "check_against_measurements": {"summary": "Barriers for holes were compared with 18 photoemission values from three groups, mostly of simple oxides on GaN. A change of insulator within one group's values was 0.63 eV off, against 1.03 eV for predicting no change, but among the metal oxides alone it was hardly better than predicting no change. Barriers for electrons failed the same check (1.6 eV off, no better than no change), and oxynitrides, the interface's own dipole and the other properties are unchecked.", "properties": {"barrier for holes": {"bar": "missed, with an error in a change of 0.63 eV, where 0.5 was allowed and predicting no change gives 1.03", "least_change_taken_as_resolved": "0.65 eV"}}, "failed": {"barrier for electrons": "an error in a change of 1.63 eV, against a bar of 0.50 and 1.60 for predicting no change"}}, "known_limit": "Against 12 measured cases on GaN and SiC, ten of this method's conduction edges were within about 0.8 eV, as often high as low. MgO's was about 3 eV too low, and that of an oxide of Al and Ti 1.5 eV too high. So a change in the barrier for electrons between insulators was no better than predicting none.", "caveats": ["By our own rule, a cell is partly crystallised if its cations' strongest Bragg peak is over half a perfect crystal's. Glassy ones have 0.15 to 0.4 of it, and some lie between.", "The hybrid's gaps of these glasses can miss those of real films by about 2 eV either way. Silica's is 9.9 eV against a measured 8.9 (Afanas'ev and Stesmans, 2000), and MgO's barriers on GaN are 2.3 eV for holes and 0.1 for electrons, against a measured 1.2 and 2.8 (Supardan and colleagues, 2019)."], "against_photoemission": "This very pair wasn't compared. In the check's ZnO on GaN, the barrier for holes is 0.71 eV below one group's measured value. This design may miss by another amount.", "quench_ps": 14.1, "partly_crystallised": false, "strongest_bragg_peak_of_the_cations": 0.312, "barriers_ev": {"electrons": 0.931, "holes": 0.653}, "r2scan_gap_at_one_k_point_ev": 1.395, "largest_force_left_ev_angstrom": 0.07, "structure_from_learned_potential": {"lattice_angstrom": [[9.567, 5.524, 0.0], [-9.567, 5.524, 0.0], [0.0, 0.0, 48.401]], "sites_fractional": [["Ga", 0.0004, 0.4992, 0.5768], ["Ga", 0.1631, 0.8282, 0.5812], ["Ga", 0.0003, 0.0044, 0.5781], ["Ga", 0.1689, 0.3364, 0.5787], ["Ga", 0.3339, 0.6668, 0.5815], ["Ga", 0.331, 0.1635, 0.5816], ["Ga", 0.5033, 0.4995, 0.5831], ["Ga", 0.6677, 0.8307, 0.5784], ["Ga", 0.5011, 0.9967, 0.5806], ["Ga", 0.6653, 0.33, 0.579], ["Ga", 0.8368, 0.6682, 0.5786], ["Ga", 0.8324, 0.1714, 0.5776], ["N", 0.1688, 0.6667, 0.5664], ["N", 0.3312, 0.997, 0.5682], ["N", 0.1693, 0.1688, 0.5663], ["N", 0.3392, 0.503, 0.5678], ["N", 0.4996, 0.8303, 0.5667], ["N", 0.4968, 0.3315, 0.5681], ["N", 0.6666, 0.6619, 0.5666], ["N", 0.8336, 0.0029, 0.5659], ["N", 0.6623, 0.1629, 0.5654], ["N", 0.8326, 0.4995, 0.5657], ["N", 0.0015, 0.8373, 0.5663], ["N", 0.0027, 0.3343, 0.5651], ["Ga", 0.168, 0.6675, 0.5261], ["Ga", 0.333, 0.9997, 0.5271], ["Ga", 0.1677, 0.1671, 0.526], ["Ga", 0.3353, 0.5013, 0.5269], ["Ga", 0.4995, 0.8329, 0.5263], ["Ga", 0.499, 0.3334, 0.527], ["Ga", 0.666, 0.6652, 0.5262], ["Ga", 0.8333, 0.0003, 0.5257], ["Ga", 0.6654, 0.1657, 0.5256], ["Ga", 0.8328, 0.4998, 0.5256], ["Ga", 0.0007, 0.8339, 0.5259], ["Ga", 0.0006, 0.3333, 0.5252], ["N", 0.0, 0.5, 0.5128], ["N", 0.1667, 0.8333, 0.5128], ["N", 0.0, 0.0, 0.5128], ["N", 0.1667, 0.3333, 0.5128], ["N", 0.3333, 0.6667, 0.5128], ["N", 0.3333, 0.1667, 0.5128], ["N", 0.5, 0.5, 0.5128], ["N", 0.6667, 0.8333, 0.5128], ["N", 0.5, 0.0, 0.5128], ["N", 0.6667, 0.3333, 0.5128], ["N", 0.8333, 0.6667, 0.5128], ["N", 0.8333, 0.1667, 0.5128], ["Ga", 0.0, 0.5, 0.4724], ["Ga", 0.1667, 0.8333, 0.4724], ["Ga", 0.0, 0.0, 0.4724], ["Ga", 0.1667, 0.3333, 0.4724], ["Ga", 0.3333, 0.6667, 0.4724], ["Ga", 0.3333, 0.1667, 0.4724], ["Ga", 0.5, 0.5, 0.4724], ["Ga", 0.6667, 0.8333, 0.4724], ["Ga", 0.5, 0.0, 0.4724], ["Ga", 0.6667, 0.3333, 0.4724], ["Ga", 0.8333, 0.6667, 0.4724], ["Ga", 0.8333, 0.1667, 0.4724], ["N", 0.1667, 0.6667, 0.4591], ["N", 0.3333, 1.0, 0.4591], ["N", 0.1667, 0.1667, 0.4591], ["N", 0.3333, 0.5, 0.4591], ["N", 0.5, 0.8333, 0.4591], ["N", 0.5, 0.3333, 0.4591], ["N", 0.6667, 0.6667, 0.4591], ["N", 0.8333, 1.0, 0.4591], ["N", 0.6667, 0.1667, 0.4591], ["N", 0.8333, 0.5, 0.4591], ["N", 0.0, 0.8333, 0.4591], ["N", 1.0, 0.3333, 0.4591], ["Ga", 0.1667, 0.6667, 0.4187], ["Ga", 0.3333, 1.0, 0.4187], ["Ga", 0.1667, 0.1667, 0.4187], ["Ga", 0.3333, 0.5, 0.4187], ["Ga", 0.5, 0.8333, 0.4187], ["Ga", 0.5, 0.3333, 0.4187], ["Ga", 0.6667, 0.6667, 0.4187], ["Ga", 0.8333, 1.0, 0.4187], ["Ga", 0.6667, 0.1667, 0.4187], ["Ga", 0.8333, 0.5, 0.4187], ["Ga", 0.0, 0.8333, 0.4187], ["Ga", 1.0, 0.3333, 0.4187], ["N", 0.0, 0.5, 0.4055], ["N", 0.1667, 0.8333, 0.4055], ["N", 0.0, 0.0, 0.4055], ["N", 0.1667, 0.3333, 0.4055], ["N", 0.3333, 0.6667, 0.4055], ["N", 0.3333, 0.1667, 0.4055], ["N", 0.5, 0.5, 0.4055], ["N", 0.6667, 0.8333, 0.4055], ["N", 0.5, 0.0, 0.4055], ["N", 0.6667, 0.3333, 0.4055], ["N", 0.8333, 0.6667, 0.4055], ["N", 0.8333, 0.1667, 0.4055], ["Ga", 0.0, 0.5, 0.3651], ["Ga", 0.1667, 0.8333, 0.3651], ["Ga", 0.0, 0.0, 0.3651], ["Ga", 0.1667, 0.3333, 0.3651], ["Ga", 0.3333, 0.6667, 0.3651], ["Ga", 0.3333, 0.1667, 0.3651], ["Ga", 0.5, 0.5, 0.3651], ["Ga", 0.6667, 0.8333, 0.3651], ["Ga", 0.5, 0.0, 0.3651], ["Ga", 0.6667, 0.3333, 0.3651], ["Ga", 0.8333, 0.6667, 0.3651], ["Ga", 0.8333, 0.1667, 0.3651], ["N", 0.1667, 0.6667, 0.3518], ["N", 0.3333, 1.0, 0.3518], ["N", 0.1667, 0.1667, 0.3518], ["N", 0.3333, 0.5, 0.3518], ["N", 0.5, 0.8333, 0.3518], ["N", 0.5, 0.3333, 0.3518], ["N", 0.6667, 0.6667, 0.3518], ["N", 0.8333, 1.0, 0.3518], ["N", 0.6667, 0.1667, 0.3518], ["N", 0.8333, 0.5, 0.3518], ["N", 0.0, 0.8333, 0.3518], ["N", 1.0, 0.3333, 0.3518], ["H", 0.3333, 1.0, 0.3308], ["H", 0.1667, 0.1667, 0.3308], ["H", 0.3333, 0.5, 0.3308], ["H", 0.5, 0.8333, 0.3308], ["H", 0.6667, 0.6667, 0.3308], ["H", 0.6667, 0.1667, 0.3308], ["H", 0.8333, 0.5, 0.3308], ["H", 0.0, 0.8333, 0.3308], ["H", 1.0, 0.3333, 0.3308], ["Ga", 0.9985, 0.5015, 0.9994], ["Ga", 0.1651, 0.8371, 0.0006], ["Ga", 0.9969, 0.0033, 0.0008], ["Ga", 0.1669, 0.3371, 0.0013], ["Ga", 0.3285, 0.6678, 0.002], ["Ga", 0.3355, 0.1682, 0.9996], ["Ga", 0.4976, 0.5039, 0.9996], ["Ga", 0.6631, 0.8321, 0.0026], ["Ga", 0.4992, 0.9998, 0.9992], ["Ga", 0.6645, 0.337, 0.0002], ["Ga", 0.8328, 0.671, 0.0006], ["Ga", 0.8337, 0.1675, 0.0003], ["N", 0.1611, 0.6687, 0.0136], ["N", 0.3347, 0.0016, 0.0131], ["N", 0.1673, 0.1685, 0.0123], ["N", 0.3325, 0.5027, 0.014], ["N", 0.4956, 0.8347, 0.014], ["N", 0.4992, 0.3363, 0.0134], ["N", 0.6652, 0.6653, 0.0139], ["N", 0.8319, 0.0019, 0.0141], ["N", 0.6655, 0.1688, 0.012], ["N", 0.8324, 0.5016, 0.0125], ["N", 0.9987, 0.8381, 0.0139], ["N", 0.9976, 0.3351, 0.0135], ["Ga", 0.1655, 0.6668, 0.0538], ["Ga", 0.3339, 0.0003, 0.0535], ["Ga", 0.1672, 0.1668, 0.0534], ["Ga", 0.3339, 0.5004, 0.054], ["Ga", 0.4992, 0.8339, 0.0541], ["Ga", 0.5, 0.3338, 0.0536], ["Ga", 0.6664, 0.6657, 0.0539], ["Ga", 0.8336, 0.0005, 0.0542], ["Ga", 0.6664, 0.1667, 0.0532], ["Ga", 0.8335, 0.5002, 0.0534], ["Ga", 0.9999, 0.8339, 0.0539], ["Ga", 0.9995, 0.3337, 0.0538], ["N", 0.0, 0.5, 0.0669], ["N", 0.1667, 0.8333, 0.0669], ["N", 0.0, 0.0, 0.0669], ["N", 0.1667, 0.3333, 0.0669], ["N", 0.3333, 0.6667, 0.0669], ["N", 0.3333, 0.1667, 0.0669], ["N", 0.5, 0.5, 0.0669], ["N", 0.6667, 0.8333, 0.0669], ["N", 0.5, 0.0, 0.0669], ["N", 0.6667, 0.3333, 0.0669], ["N", 0.8333, 0.6667, 0.0669], ["N", 0.8333, 0.1667, 0.0669], ["Ga", 0.0, 0.5, 0.1073], ["Ga", 0.1667, 0.8333, 0.1073], ["Ga", 0.0, 0.0, 0.1073], ["Ga", 0.1667, 0.3333, 0.1073], ["Ga", 0.3333, 0.6667, 0.1073], ["Ga", 0.3333, 0.1667, 0.1073], ["Ga", 0.5, 0.5, 0.1073], ["Ga", 0.6667, 0.8333, 0.1073], ["Ga", 0.5, 0.0, 0.1073], ["Ga", 0.6667, 0.3333, 0.1073], ["Ga", 0.8333, 0.6667, 0.1073], ["Ga", 0.8333, 0.1667, 0.1073], ["N", 0.1667, 0.6667, 0.1205], ["N", 0.3333, 1.0, 0.1205], ["N", 0.1667, 0.1667, 0.1205], ["N", 0.3333, 0.5, 0.1205], ["N", 0.5, 0.8333, 0.1205], ["N", 0.5, 0.3333, 0.1205], ["N", 0.6667, 0.6667, 0.1205], ["N", 0.8333, 1.0, 0.1205], ["N", 0.6667, 0.1667, 0.1205], ["N", 0.8333, 0.5, 0.1205], ["N", 0.0, 0.8333, 0.1205], ["N", 1.0, 0.3333, 0.1205], ["Ga", 0.1667, 0.6667, 0.161], ["Ga", 0.3333, 1.0, 0.161], ["Ga", 0.1667, 0.1667, 0.161], ["Ga", 0.3333, 0.5, 0.161], ["Ga", 0.5, 0.8333, 0.161], ["Ga", 0.5, 0.3333, 0.161], ["Ga", 0.6667, 0.6667, 0.161], ["Ga", 0.8333, 1.0, 0.161], ["Ga", 0.6667, 0.1667, 0.161], ["Ga", 0.8333, 0.5, 0.161], ["Ga", 0.0, 0.8333, 0.161], ["Ga", 1.0, 0.3333, 0.161], ["N", 0.0, 0.5, 0.1742], ["N", 0.1667, 0.8333, 0.1742], ["N", 0.0, 0.0, 0.1742], ["N", 0.1667, 0.3333, 0.1742], ["N", 0.3333, 0.6667, 0.1742], ["N", 0.3333, 0.1667, 0.1742], ["N", 0.5, 0.5, 0.1742], ["N", 0.6667, 0.8333, 0.1742], ["N", 0.5, 0.0, 0.1742], ["N", 0.6667, 0.3333, 0.1742], ["N", 0.8333, 0.6667, 0.1742], ["N", 0.8333, 0.1667, 0.1742], ["Ga", 0.0, 0.5, 0.2146], ["Ga", 0.1667, 0.8333, 0.2146], ["Ga", 0.0, 0.0, 0.2146], ["Ga", 0.1667, 0.3333, 0.2146], ["Ga", 0.3333, 0.6667, 0.2146], ["Ga", 0.3333, 0.1667, 0.2146], ["Ga", 0.5, 0.5, 0.2146], ["Ga", 0.6667, 0.8333, 0.2146], ["Ga", 0.5, 0.0, 0.2146], ["Ga", 0.6667, 0.3333, 0.2146], ["Ga", 0.8333, 0.6667, 0.2146], ["Ga", 0.8333, 0.1667, 0.2146], ["N", 0.1667, 0.6667, 0.2279], ["N", 0.3333, 1.0, 0.2279], ["N", 0.1667, 0.1667, 0.2279], ["N", 0.3333, 0.5, 0.2279], ["N", 0.5, 0.8333, 0.2279], ["N", 0.5, 0.3333, 0.2279], ["N", 0.6667, 0.6667, 0.2279], ["N", 0.8333, 1.0, 0.2279], ["N", 0.6667, 0.1667, 0.2279], ["N", 0.8333, 0.5, 0.2279], ["N", 0.0, 0.8333, 0.2279], ["N", 1.0, 0.3333, 0.2279], ["H", 0.3333, 1.0, 0.2489], ["H", 0.1667, 0.1667, 0.2489], ["H", 0.3333, 0.5, 0.2489], ["H", 0.5, 0.8333, 0.2489], ["H", 0.6667, 0.6667, 0.2489], ["H", 0.6667, 0.1667, 0.2489], ["H", 0.8333, 0.5, 0.2489], ["H", 0.0, 0.8333, 0.2489], ["H", 1.0, 0.3333, 0.2489], ["O", 0.2146, 0.0063, 0.8033], ["Al", 0.8046, 0.1383, 0.895], ["Zn", 0.282, 0.5036, 0.8304], ["O", 0.4491, 0.4268, 0.6782], ["O", 0.3129, 0.9985, 0.9047], ["O", 0.0667, 0.6322, 0.6653], ["Zn", 0.791, 0.9631, 0.9462], ["Al", 0.3596, 0.1449, 0.7466], ["O", 0.7105, 0.6007, 0.8395], ["O", 0.6897, 0.7555, 0.7707], ["Zn", 0.1237, 0.0791, 0.779], ["O", 0.9278, 0.7746, 0.7994], ["O", 0.4641, 0.3609, 0.9138], ["Zn", 0.4409, 0.5757, 0.6517], ["Zn", 0.5529, 0.0411, 0.7812], ["Al", 0.7166, 0.0246, 0.7263], ["Zn", 0.2632, 0.8755, 0.7858], ["Zn", 0.0184, 0.2047, 0.9426], ["Zn", 0.1451, 0.4795, 0.6378], ["O", 0.896, 0.3532, 0.7699], ["O", 0.3297, 0.8897, 0.6612], ["O", 0.0075, 0.5033, 0.9602], ["O", 0.59, 0.0587, 0.7117], ["O", 0.5, 0.7025, 0.9166], ["Zn", 0.4149, 0.8097, 0.8363], ["Al", 0.0983, 0.3883, 0.8884], ["O", 0.9116, 0.7295, 0.7358], ["Zn", 0.6924, 0.1996, 0.837], ["Zn", 0.0651, 0.1583, 0.7316], ["O", 0.492, 0.2503, 0.7225], ["O", 0.2203, 0.6553, 0.8352], ["O", 0.6889, 0.8626, 0.7146], ["O", 0.5037, 0.9966, 0.9594], ["O", 0.0638, 0.8143, 0.8634], ["Zn", 0.7054, 0.6853, 0.6346], ["O", 0.8954, 0.1604, 0.7195], ["Zn", 0.8924, 0.7768, 0.6988], ["Al", 0.6768, 0.8417, 0.6788], ["O", 0.9841, 0.2216, 0.9044], ["Zn", 0.6744, 0.1752, 0.9459], ["O", 0.7345, 0.7742, 0.8758], ["Zn", 0.5041, 0.4278, 0.7158], ["Zn", 0.4169, 0.0763, 0.6418], ["O", 0.4787, 0.5816, 0.8207], ["Zn", 0.5685, 0.4123, 0.8467], ["Zn", 0.2363, 0.5654, 0.7106], ["O", 0.6935, 0.833, 0.6155], ["O", 0.8337, 0.1893, 0.6155], ["Zn", 0.8519, 0.5247, 0.9442], ["O", 0.3711, 0.1778, 0.9619], ["O", 0.6461, 0.8205, 0.9657], ["O", 0.9446, 0.5545, 0.8237], ["Zn", 0.4826, 0.8014, 0.9473], ["O", 0.6836, 0.3388, 0.8608], ["O", 0.1608, 0.8722, 0.9632], ["Zn", 0.0542, 0.9078, 0.8276], ["Zn", 0.4115, 0.5081, 0.9223], ["O", 0.6731, 0.3153, 0.6161], ["Zn", 0.0238, 0.8823, 0.6348], ["Al", 0.4142, 0.8221, 0.6402], ["Zn", 0.9004, 0.3378, 0.731], ["O", 0.0469, 0.8647, 0.673], ["Zn", 0.3351, 0.9993, 0.9438], ["O", 0.8521, 0.1289, 0.8017], ["O", 0.6719, 0.992, 0.7618], ["Al", 0.8054, 0.3981, 0.8878], ["Al", 0.615, 0.8107, 0.8918], ["O", 0.1748, 0.3352, 0.6169], ["O", 0.1095, 0.2536, 0.7697], ["Zn", 0.7374, 0.3585, 0.7816], ["O", 0.7351, 0.7203, 0.6738], ["O", 0.4258, 0.9272, 0.8095], ["O", 0.1953, 0.3664, 0.8616], ["O", 0.831, 0.1537, 0.9616], ["O", 0.8591, 0.6799, 0.6174], ["O", 0.5154, 0.7746, 0.6616], ["Al", 0.2662, 0.3574, 0.6838], ["O", 0.4883, 0.9728, 0.6183], ["Al", 0.6362, 0.7211, 0.8408], ["O", 0.6001, 0.2103, 0.8047], ["O", 0.3855, 0.714, 0.7297], ["O", 0.141, 0.2042, 0.6669], ["O", 0.058, 0.0873, 0.8343], ["O", 0.1201, 0.7888, 0.6183], ["Al", 0.9882, 0.2822, 0.7878], ["O", 0.8671, 0.69, 0.9629], ["O", 0.7323, 0.8718, 0.82], ["O", 0.6628, 0.3479, 0.96], ["Al", 0.4994, 0.3413, 0.9485], ["O", 0.255, 0.5026, 0.6709], ["O", 0.7791, 0.127, 0.8597], ["O", 0.3035, 0.152, 0.6208], ["O", 0.0035, 0.853, 0.9143], ["O", 0.485, 0.5175, 0.7478], ["O", 0.307, 0.6603, 0.964], ["Zn", 0.2994, 0.3721, 0.7578], ["O", 0.9787, 0.9951, 0.961], ["Al", 0.5997, 0.2158, 0.7], ["O", 0.1336, 0.6852, 0.7766], ["O", 0.9863, 0.4861, 0.6156], ["Zn", 0.8527, 0.7121, 0.889], ["Al", 0.1974, 0.2094, 0.8543], ["Zn", 0.3985, 0.8935, 0.7242], ["Al", 0.0028, 0.8509, 0.9497], ["Al", 0.1695, 0.8071, 0.6785], ["O", 0.3801, 0.2584, 0.7751], ["Zn", 0.3996, 0.175, 0.8092], ["Zn", 0.8086, 0.0171, 0.6287], ["O", 0.379, 0.2588, 0.8459], ["Zn", 0.0621, 0.6348, 0.8584], ["O", 0.9253, 0.9713, 0.7677], ["O", 0.3227, 0.663, 0.6202], ["O", 0.5442, 0.2171, 0.6663], ["Zn", 0.9495, 0.1828, 0.6782], ["O", 0.0384, 0.5145, 0.7144], ["Al", 0.8276, 0.6092, 0.8137], ["O", 0.7467, 0.2478, 0.9096], ["O", 0.1782, 0.1119, 0.8841], ["O", 0.5248, 0.7774, 0.8603], ["Zn", 0.5524, 0.7201, 0.7403], ["Al", 0.1662, 0.1852, 0.6315], ["Zn", 0.8697, 0.0514, 0.8371], ["O", 0.1557, 0.3552, 0.9636], ["Al", 0.9254, 0.4688, 0.683], ["O", 0.714, 0.5119, 0.7868], ["Zn", 0.3797, 0.1953, 0.8925], ["O", 0.8177, 0.5403, 0.9061], ["O", 0.2111, 0.4864, 0.9156], ["O", 0.7736, 0.3547, 0.7048], ["O", 0.5313, 0.51, 0.6227], ["Al", 0.1665, 0.5106, 0.949], ["O", 0.7147, 0.9723, 0.9103], ["O", 0.9413, 0.3392, 0.6622], ["Al", 0.0966, 0.5803, 0.8059], ["O", 0.4845, 0.4797, 0.9621], ["Al", 0.9723, 0.6234, 0.6339], ["O", 0.3933, 0.0094, 0.7564], ["Al", 0.7705, 0.9486, 0.7856], ["Zn", 0.5978, 0.3898, 0.6462], ["Zn", 0.0675, 0.6836, 0.7389], ["O", 0.2215, 0.3583, 0.7184], ["Al", 0.1423, 0.9407, 0.8908], ["O", 0.9874, 0.4571, 0.8795], ["Al", 0.8282, 0.3326, 0.6327], ["Zn", 0.5646, 0.5602, 0.7859], ["O", 0.0112, 0.0322, 0.6178], ["O", 0.8191, 0.4801, 0.6541], ["Al", 0.8663, 0.7896, 0.7657], ["O", 0.1837, 0.0821, 0.7385], ["O", 0.1091, 0.4282, 0.807], ["O", 0.205, 0.8121, 0.7132], ["O", 0.801, 0.0072, 0.6673]]}, "structure_after_r2scan": {"lattice_angstrom": [[9.567, 5.524, 0.0], [-9.567, 5.524, 0.0], [0.0, 0.0, 48.401]], "sites_fractional": [["Ga", 0.0006, 0.4993, 0.577], ["Ga", 0.1632, 0.8282, 0.5812], ["Ga", 0.0008, 0.0048, 0.5782], ["Ga", 0.1693, 0.3368, 0.5787], ["Ga", 0.3342, 0.6672, 0.5814], ["Ga", 0.3317, 0.1638, 0.5815], ["Ga", 0.5035, 0.5002, 0.5831], ["Ga", 0.6685, 0.8312, 0.5782], ["Ga", 0.5014, 0.9968, 0.5806], ["Ga", 0.6656, 0.3307, 0.5793], ["Ga", 0.8371, 0.6681, 0.5788], ["Ga", 0.8324, 0.1717, 0.5778], ["N", 0.1688, 0.6667, 0.5663], ["N", 0.3315, 0.9971, 0.5681], ["N", 0.1699, 0.1691, 0.5662], ["N", 0.3394, 0.5034, 0.5677], ["N", 0.5003, 0.8307, 0.5666], ["N", 0.4974, 0.332, 0.5681], ["N", 0.6674, 0.6623, 0.5665], ["N", 0.8344, 0.0038, 0.5659], ["N", 0.6624, 0.1636, 0.5654], ["N", 0.833, 0.4998, 0.5657], ["N", 0.0016, 0.8375, 0.5663], ["N", 0.0029, 0.3346, 0.5651], ["Ga", 0.1679, 0.6675, 0.5262], ["Ga", 0.333, 0.9997, 0.5272], ["Ga", 0.1678, 0.1672, 0.5261], ["Ga", 0.3353, 0.5015, 0.5269], ["Ga", 0.4995, 0.833, 0.5264], ["Ga", 0.4991, 0.3335, 0.5271], ["Ga", 0.6661, 0.6651, 0.5263], ["Ga", 0.8335, 0.0005, 0.5258], ["Ga", 0.6654, 0.1658, 0.5258], ["Ga", 0.8328, 0.4999, 0.5257], ["Ga", 0.0006, 0.8339, 0.5261], ["Ga", 0.0007, 0.3334, 0.5254], ["N", 0.0, 0.5, 0.5128], ["N", 0.1667, 0.8333, 0.5128], ["N", 0.0, 0.0, 0.5128], ["N", 0.1667, 0.3333, 0.5128], ["N", 0.3333, 0.6667, 0.5128], ["N", 0.3333, 0.1667, 0.5128], ["N", 0.5, 0.5, 0.5128], ["N", 0.6667, 0.8333, 0.5128], ["N", 0.5, 0.0, 0.5128], ["N", 0.6667, 0.3333, 0.5128], ["N", 0.8333, 0.6667, 0.5128], ["N", 0.8333, 0.1667, 0.5128], ["Ga", 0.0, 0.5, 0.4724], ["Ga", 0.1667, 0.8333, 0.4724], ["Ga", 0.0, 0.0, 0.4724], ["Ga", 0.1667, 0.3333, 0.4724], ["Ga", 0.3333, 0.6667, 0.4724], ["Ga", 0.3333, 0.1667, 0.4724], ["Ga", 0.5, 0.5, 0.4724], ["Ga", 0.6667, 0.8333, 0.4724], ["Ga", 0.5, 0.0, 0.4724], ["Ga", 0.6667, 0.3333, 0.4724], ["Ga", 0.8333, 0.6667, 0.4724], ["Ga", 0.8333, 0.1667, 0.4724], ["N", 0.1667, 0.6667, 0.4591], ["N", 0.3333, 1.0, 0.4591], ["N", 0.1667, 0.1667, 0.4591], ["N", 0.3333, 0.5, 0.4591], ["N", 0.5, 0.8333, 0.4591], ["N", 0.5, 0.3333, 0.4591], ["N", 0.6667, 0.6667, 0.4591], ["N", 0.8333, 1.0, 0.4591], ["N", 0.6667, 0.1667, 0.4591], ["N", 0.8333, 0.5, 0.4591], ["N", 0.0, 0.8333, 0.4591], ["N", 1.0, 0.3333, 0.4591], ["Ga", 0.1667, 0.6667, 0.4187], ["Ga", 0.3333, 1.0, 0.4187], ["Ga", 0.1667, 0.1667, 0.4187], ["Ga", 0.3333, 0.5, 0.4187], ["Ga", 0.5, 0.8333, 0.4187], ["Ga", 0.5, 0.3333, 0.4187], ["Ga", 0.6667, 0.6667, 0.4187], ["Ga", 0.8333, 1.0, 0.4187], ["Ga", 0.6667, 0.1667, 0.4187], ["Ga", 0.8333, 0.5, 0.4187], ["Ga", 0.0, 0.8333, 0.4187], ["Ga", 1.0, 0.3333, 0.4187], ["N", 0.0, 0.5, 0.4055], ["N", 0.1667, 0.8333, 0.4055], ["N", 0.0, 0.0, 0.4055], ["N", 0.1667, 0.3333, 0.4055], ["N", 0.3333, 0.6667, 0.4055], ["N", 0.3333, 0.1667, 0.4055], ["N", 0.5, 0.5, 0.4055], ["N", 0.6667, 0.8333, 0.4055], ["N", 0.5, 0.0, 0.4055], ["N", 0.6667, 0.3333, 0.4055], ["N", 0.8333, 0.6667, 0.4055], ["N", 0.8333, 0.1667, 0.4055], ["Ga", 0.0, 0.5, 0.3651], ["Ga", 0.1667, 0.8333, 0.3651], ["Ga", 0.0, 0.0, 0.3651], ["Ga", 0.1667, 0.3333, 0.3651], ["Ga", 0.3333, 0.6667, 0.3651], ["Ga", 0.3333, 0.1667, 0.3651], ["Ga", 0.5, 0.5, 0.3651], ["Ga", 0.6667, 0.8333, 0.3651], ["Ga", 0.5, 0.0, 0.3651], ["Ga", 0.6667, 0.3333, 0.3651], ["Ga", 0.8333, 0.6667, 0.3651], ["Ga", 0.8333, 0.1667, 0.3651], ["N", 0.1667, 0.6667, 0.3518], ["N", 0.3333, 1.0, 0.3518], ["N", 0.1667, 0.1667, 0.3518], ["N", 0.3333, 0.5, 0.3518], ["N", 0.5, 0.8333, 0.3518], ["N", 0.5, 0.3333, 0.3518], ["N", 0.6667, 0.6667, 0.3518], ["N", 0.8333, 1.0, 0.3518], ["N", 0.6667, 0.1667, 0.3518], ["N", 0.8333, 0.5, 0.3518], ["N", 0.0, 0.8333, 0.3518], ["N", 1.0, 0.3333, 0.3518], ["H", 0.3333, 1.0, 0.3308], ["H", 0.1667, 0.1667, 0.3308], ["H", 0.3333, 0.5, 0.3308], ["H", 0.5, 0.8333, 0.3308], ["H", 0.6667, 0.6667, 0.3308], ["H", 0.6667, 0.1667, 0.3308], ["H", 0.8333, 0.5, 0.3308], ["H", 0.0, 0.8333, 0.3308], ["H", 1.0, 0.3333, 0.3308], ["Ga", 0.9993, 0.4999, 0.9991], ["Ga", 0.1659, 0.836, 0.0005], ["Ga", 0.9971, 0.0012, 0.0005], ["Ga", 0.1674, 0.3354, 0.0011], ["Ga", 0.329, 0.6661, 0.0015], ["Ga", 0.3363, 0.1665, 0.9994], ["Ga", 0.498, 0.5017, 0.9991], ["Ga", 0.6633, 0.8302, 0.0023], ["Ga", 0.4996, 0.998, 0.9987], ["Ga", 0.665, 0.3354, 0.9998], ["Ga", 0.8335, 0.669, 0.0003], ["Ga", 0.8344, 0.1657, 0.9999], ["N", 0.1619, 0.6674, 0.0134], ["N", 0.3357, 0.0005, 0.0131], ["N", 0.1678, 0.1666, 0.0121], ["N", 0.3334, 0.5014, 0.0139], ["N", 0.4959, 0.8331, 0.0139], ["N", 0.5, 0.3347, 0.0133], ["N", 0.6658, 0.6634, 0.0137], ["N", 0.8323, 0.0001, 0.014], ["N", 0.6661, 0.1673, 0.0118], ["N", 0.8331, 0.5, 0.0124], ["N", 0.9993, 0.8365, 0.0138], ["N", 0.9981, 0.3336, 0.0135], ["Ga", 0.1656, 0.6667, 0.0536], ["Ga", 0.3341, 0.0002, 0.0533], ["Ga", 0.1672, 0.1666, 0.0533], ["Ga", 0.334, 0.5003, 0.0538], ["Ga", 0.4991, 0.8337, 0.0539], ["Ga", 0.5001, 0.3338, 0.0534], ["Ga", 0.6664, 0.6654, 0.0537], ["Ga", 0.8336, 0.0004, 0.054], ["Ga", 0.6663, 0.1666, 0.053], ["Ga", 0.8336, 0.5, 0.0532], ["Ga", 0.9999, 0.8338, 0.0538], ["Ga", 0.9995, 0.3336, 0.0536], ["N", 0.0, 0.5, 0.0669], ["N", 0.1667, 0.8333, 0.0669], ["N", 0.0, 0.0, 0.0669], ["N", 0.1667, 0.3333, 0.0669], ["N", 0.3333, 0.6667, 0.0669], ["N", 0.3333, 0.1667, 0.0669], ["N", 0.5, 0.5, 0.0669], ["N", 0.6667, 0.8333, 0.0669], ["N", 0.5, 0.0, 0.0669], ["N", 0.6667, 0.3333, 0.0669], ["N", 0.8333, 0.6667, 0.0669], ["N", 0.8333, 0.1667, 0.0669], ["Ga", 0.0, 0.5, 0.1073], ["Ga", 0.1667, 0.8333, 0.1073], ["Ga", 0.0, 0.0, 0.1073], ["Ga", 0.1667, 0.3333, 0.1073], ["Ga", 0.3333, 0.6667, 0.1073], ["Ga", 0.3333, 0.1667, 0.1073], ["Ga", 0.5, 0.5, 0.1073], ["Ga", 0.6667, 0.8333, 0.1073], ["Ga", 0.5, 0.0, 0.1073], ["Ga", 0.6667, 0.3333, 0.1073], ["Ga", 0.8333, 0.6667, 0.1073], ["Ga", 0.8333, 0.1667, 0.1073], ["N", 0.1667, 0.6667, 0.1205], ["N", 0.3333, 1.0, 0.1205], ["N", 0.1667, 0.1667, 0.1205], ["N", 0.3333, 0.5, 0.1205], ["N", 0.5, 0.8333, 0.1205], ["N", 0.5, 0.3333, 0.1205], ["N", 0.6667, 0.6667, 0.1205], ["N", 0.8333, 1.0, 0.1205], ["N", 0.6667, 0.1667, 0.1205], ["N", 0.8333, 0.5, 0.1205], ["N", 0.0, 0.8333, 0.1205], ["N", 1.0, 0.3333, 0.1205], ["Ga", 0.1667, 0.6667, 0.161], ["Ga", 0.3333, 1.0, 0.161], ["Ga", 0.1667, 0.1667, 0.161], ["Ga", 0.3333, 0.5, 0.161], ["Ga", 0.5, 0.8333, 0.161], ["Ga", 0.5, 0.3333, 0.161], ["Ga", 0.6667, 0.6667, 0.161], ["Ga", 0.8333, 1.0, 0.161], ["Ga", 0.6667, 0.1667, 0.161], ["Ga", 0.8333, 0.5, 0.161], ["Ga", 0.0, 0.8333, 0.161], ["Ga", 1.0, 0.3333, 0.161], ["N", 0.0, 0.5, 0.1742], ["N", 0.1667, 0.8333, 0.1742], ["N", 0.0, 0.0, 0.1742], ["N", 0.1667, 0.3333, 0.1742], ["N", 0.3333, 0.6667, 0.1742], ["N", 0.3333, 0.1667, 0.1742], ["N", 0.5, 0.5, 0.1742], ["N", 0.6667, 0.8333, 0.1742], ["N", 0.5, 0.0, 0.1742], ["N", 0.6667, 0.3333, 0.1742], ["N", 0.8333, 0.6667, 0.1742], ["N", 0.8333, 0.1667, 0.1742], ["Ga", 0.0, 0.5, 0.2146], ["Ga", 0.1667, 0.8333, 0.2146], ["Ga", 0.0, 0.0, 0.2146], ["Ga", 0.1667, 0.3333, 0.2146], ["Ga", 0.3333, 0.6667, 0.2146], ["Ga", 0.3333, 0.1667, 0.2146], ["Ga", 0.5, 0.5, 0.2146], ["Ga", 0.6667, 0.8333, 0.2146], ["Ga", 0.5, 0.0, 0.2146], ["Ga", 0.6667, 0.3333, 0.2146], ["Ga", 0.8333, 0.6667, 0.2146], ["Ga", 0.8333, 0.1667, 0.2146], ["N", 0.1667, 0.6667, 0.2279], ["N", 0.3333, 1.0, 0.2279], ["N", 0.1667, 0.1667, 0.2279], ["N", 0.3333, 0.5, 0.2279], ["N", 0.5, 0.8333, 0.2279], ["N", 0.5, 0.3333, 0.2279], ["N", 0.6667, 0.6667, 0.2279], ["N", 0.8333, 1.0, 0.2279], ["N", 0.6667, 0.1667, 0.2279], ["N", 0.8333, 0.5, 0.2279], ["N", 0.0, 0.8333, 0.2279], ["N", 1.0, 0.3333, 0.2279], ["H", 0.3333, 1.0, 0.2489], ["H", 0.1667, 0.1667, 0.2489], ["H", 0.3333, 0.5, 0.2489], ["H", 0.5, 0.8333, 0.2489], ["H", 0.6667, 0.6667, 0.2489], ["H", 0.6667, 0.1667, 0.2489], ["H", 0.8333, 0.5, 0.2489], ["H", 0.0, 0.8333, 0.2489], ["H", 1.0, 0.3333, 0.2489], ["O", 0.2193, 0.0009, 0.8029], ["Al", 0.8077, 0.1312, 0.8947], ["Zn", 0.2865, 0.4996, 0.8301], ["O", 0.4518, 0.4204, 0.6778], ["O", 0.3174, 0.9932, 0.9041], ["O", 0.0714, 0.6284, 0.665], ["Zn", 0.7896, 0.9562, 0.9458], ["Al", 0.3671, 0.1437, 0.7472], ["O", 0.7159, 0.5958, 0.8387], ["O", 0.6929, 0.7505, 0.7707], ["Zn", 0.126, 0.0742, 0.7796], ["O", 0.9329, 0.7694, 0.7986], ["O", 0.4638, 0.3542, 0.9134], ["Zn", 0.4439, 0.5753, 0.6519], ["Zn", 0.5569, 0.0354, 0.7813], ["Al", 0.7206, 0.0208, 0.7265], ["Zn", 0.2667, 0.8698, 0.7852], ["Zn", 0.02, 0.198, 0.9426], ["Zn", 0.1448, 0.479, 0.6386], ["O", 0.9005, 0.3488, 0.7701], ["O", 0.329, 0.8885, 0.6609], ["O", 0.0083, 0.4992, 0.96], ["O", 0.5946, 0.0541, 0.7114], ["O", 0.5002, 0.6958, 0.9161], ["Zn", 0.4181, 0.8035, 0.836], ["Al", 0.1007, 0.3806, 0.888], ["O", 0.9121, 0.7239, 0.7354], ["Zn", 0.6981, 0.1931, 0.8367], ["Zn", 0.0656, 0.1531, 0.7323], ["O", 0.4984, 0.2469, 0.7228], ["O", 0.2227, 0.6508, 0.835], ["O", 0.693, 0.8591, 0.7148], ["O", 0.5042, 0.9922, 0.9591], ["O", 0.064, 0.8064, 0.8632], ["Zn", 0.7072, 0.6856, 0.6345], ["O", 0.8986, 0.1566, 0.7195], ["Zn", 0.8875, 0.7688, 0.6986], ["Al", 0.6777, 0.8399, 0.6791], ["O", 0.9867, 0.2143, 0.9044], ["Zn", 0.6758, 0.1707, 0.9455], ["O", 0.7352, 0.7636, 0.8757], ["Zn", 0.5083, 0.4227, 0.7156], ["Zn", 0.4187, 0.0763, 0.6423], ["O", 0.4824, 0.5751, 0.8203], ["Zn", 0.5746, 0.4074, 0.8461], ["Zn", 0.2391, 0.5593, 0.7114], ["O", 0.6982, 0.8345, 0.6151], ["O", 0.8321, 0.1896, 0.6155], ["Zn", 0.8537, 0.5215, 0.9435], ["O", 0.3727, 0.1744, 0.9618], ["O", 0.6448, 0.815, 0.9656], ["O", 0.9478, 0.5483, 0.8232], ["Zn", 0.4822, 0.7954, 0.9465], ["O", 0.6851, 0.33, 0.8607], ["O", 0.1622, 0.8699, 0.9631], ["Zn", 0.0583, 0.9008, 0.827], ["Zn", 0.4111, 0.5009, 0.9216], ["O", 0.6745, 0.3188, 0.6164], ["Zn", 0.0251, 0.8829, 0.6348], ["Al", 0.4147, 0.8218, 0.6402], ["Zn", 0.9063, 0.3359, 0.7313], ["O", 0.0417, 0.853, 0.6725], ["Zn", 0.3359, 0.9963, 0.9432], ["O", 0.8564, 0.1243, 0.8019], ["O", 0.6761, 0.9871, 0.7618], ["Al", 0.8075, 0.3904, 0.8873], ["Al", 0.617, 0.8026, 0.8913], ["O", 0.1752, 0.3351, 0.6167], ["O", 0.1136, 0.2487, 0.7701], ["Zn", 0.7403, 0.3509, 0.7819], ["O", 0.73, 0.714, 0.6738], ["O", 0.4281, 0.9194, 0.809], ["O", 0.1986, 0.3598, 0.8614], ["O", 0.8315, 0.1477, 0.9615], ["O", 0.8593, 0.6771, 0.6173], ["O", 0.5179, 0.7756, 0.6612], ["Al", 0.2693, 0.3545, 0.6838], ["O", 0.4894, 0.9727, 0.6182], ["Al", 0.6395, 0.7146, 0.8402], ["O", 0.6032, 0.2034, 0.805], ["O", 0.39, 0.7124, 0.729], ["O", 0.1432, 0.2026, 0.6667], ["O", 0.0645, 0.0824, 0.8334], ["O", 0.1194, 0.788, 0.6181], ["Al", 0.9927, 0.2782, 0.7881], ["O", 0.869, 0.6867, 0.9626], ["O", 0.7386, 0.8671, 0.8199], ["O", 0.6635, 0.3437, 0.9597], ["Al", 0.5003, 0.3371, 0.948], ["O", 0.2598, 0.5001, 0.6706], ["O", 0.786, 0.1223, 0.8595], ["O", 0.3055, 0.1526, 0.6206], ["O", 0.0075, 0.8478, 0.9141], ["O", 0.4865, 0.5129, 0.7471], ["O", 0.3067, 0.6554, 0.9636], ["Zn", 0.3019, 0.3637, 0.7572], ["O", 0.979, 0.9912, 0.9607], ["Al", 0.6051, 0.2123, 0.7003], ["O", 0.1379, 0.6794, 0.7761], ["O", 0.9851, 0.4853, 0.6155], ["Zn", 0.8595, 0.7071, 0.8877], ["Al", 0.2014, 0.2036, 0.854], ["Zn", 0.4014, 0.8909, 0.7238], ["Al", 0.0043, 0.8473, 0.9494], ["Al", 0.17, 0.8029, 0.6786], ["O", 0.3897, 0.2582, 0.7756], ["Zn", 0.4035, 0.1684, 0.8093], ["Zn", 0.8073, 0.0181, 0.6289], ["O", 0.3845, 0.2532, 0.8466], ["Zn", 0.0636, 0.6264, 0.8581], ["O", 0.9289, 0.9672, 0.7672], ["O", 0.3231, 0.6642, 0.6198], ["O", 0.5505, 0.215, 0.6665], ["Zn", 0.952, 0.1814, 0.6785], ["O", 0.0423, 0.5122, 0.7142], ["Al", 0.8322, 0.6039, 0.8128], ["O", 0.749, 0.2402, 0.9094], ["O", 0.1803, 0.1049, 0.8837], ["O", 0.5282, 0.7709, 0.8598], ["Zn", 0.5545, 0.717, 0.741], ["Al", 0.1684, 0.186, 0.6314], ["Zn", 0.8764, 0.0464, 0.837], ["O", 0.1558, 0.3505, 0.9636], ["Al", 0.929, 0.4665, 0.6832], ["O", 0.7186, 0.5062, 0.786], ["Zn", 0.3845, 0.1905, 0.8909], ["O", 0.8219, 0.5344, 0.9053], ["O", 0.2122, 0.4799, 0.9154], ["O", 0.7785, 0.351, 0.7049], ["O", 0.5314, 0.5115, 0.6224], ["Al", 0.1667, 0.505, 0.9485], ["O", 0.7165, 0.9647, 0.9098], ["O", 0.9431, 0.337, 0.6619], ["Al", 0.1008, 0.5755, 0.8055], ["O", 0.4857, 0.4753, 0.9618], ["Al", 0.9736, 0.6229, 0.6343], ["O", 0.3985, 0.0061, 0.7564], ["Al", 0.7751, 0.9441, 0.7857], ["Zn", 0.5984, 0.3897, 0.6475], ["Zn", 0.0699, 0.6805, 0.7387], ["O", 0.2214, 0.3556, 0.718], ["Al", 0.1455, 0.9346, 0.8904], ["O", 0.9889, 0.448, 0.8792], ["Al", 0.8281, 0.3331, 0.6331], ["Zn", 0.5665, 0.5505, 0.7852], ["O", 0.0141, 0.0331, 0.6176], ["O", 0.8218, 0.4802, 0.6548], ["Al", 0.8685, 0.7851, 0.7653], ["O", 0.1929, 0.0867, 0.7389], ["O", 0.1147, 0.4245, 0.8069], ["O", 0.2072, 0.8119, 0.7133], ["O", 0.8062, 0.0036, 0.6674]]}, "definitions": "The barrier for holes is the channel's valence edge less the insulator's, and that for electrons is the insulator's conduction edge less the channel's. By our own rule, the glass's valence edge passes over one filled level for every 20 anions, which in oxides usually puts it 0.2 to 0.7 eV under the highest, and with nitrogen can put it further. Its conduction edge passes over up to as many empty levels that are spread over fewer than ten atoms.", "run_times": ["r²SCAN and HSE06 on the channel's crystal (4 atoms): 11 s on 16 vCPUs (Intel Xeon).", "melt, quench and vibrations of the glass with PET-MAD, 6 runs (132 atoms): 1,769 to 4,527 s each on 4 vCPUs (AMD EPYC, Intel Xeon).", "r²SCAN relaxation of the glass in the DFT code, 6 runs (132 atoms): 262 to 813 s each on 16 vCPUs (Intel Xeon).", "levels of the glass in the DFT code, once with HSE06 and twice with dielectric-dependent PBE0, 6 runs (132 atoms): 365 to 1,210 s each on 16 vCPUs (AMD EPYC, Intel Xeon).", "melt and quench of the insulator on the channel with PET-MAD, 10 runs (320 atoms): 1,174 to 2,878 s each on 16 vCPUs (AMD EPYC, Intel Xeon).", "r²SCAN relaxation of the stack in the DFT code, 10 runs (410 atoms): 334 to 1,357 s each on 16 vCPUs (Intel Xeon)."]}